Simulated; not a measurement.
{"property": "XPS core-level shifts at a defect", "host": "silicon", "formula": "Si", "space_group": "Fd-3m", "defect": "N on a site of Si next to Zn on a site of Si", "symbol": "N_Si–Zn_Si(-1)", "charge": -1, "series": ["Core-level shifts of N in silicon", "Core-level shifts of Zn in silicon", "Core-level shifts of the host's atoms around a guest on a site of Si next to Zn on a site of Si in silicon"], "method": "Every value is calculated by DFT, and not measured, in the plane-wave PAW program VASP 6.6.1. The cell has 216 sites, on a lattice from r²SCAN in our DFT code, with one mean-value k-point, a cutoff of 410 eV, a finer grid for the density than usual and the PAW files N, Si_GW and Zn. The start is the lowest state of this charge in an earlier search of many sites, shapes and spins, in r²SCAN and HSE06. Its relaxation is in the meta-GGA r²SCAN, as a closed shell. That state's bonds, charges and core levels are used to choose at most three atoms, within 5.5 Å of the defect. On that structure, r²SCAN, the screened hybrid HSE06 and the GGA PBEsol give each one's binding energy as the difference of two total energies (ΔSCF), without and with a whole core hole. Its electron leaves the cell, the valence electrons relax, and the atoms and the other core electrons are held. The hole has no spin, and there is no spin–orbit coupling. Such an energy holds a constant of the PAW file, so only its shift is given, from a reference in the same supercell. Our own code aligns each cell with the perfect one by its far atoms' core levels, and takes out the potential of a charged defect's images, as Kumagai and Oba's point charges (Phys. Rev. B 89, 195205) in the crystal's calculated static permittivity. The warm-ups start from neutral atoms' density, which in a charged cell draws a harmless warning from VASP's mixer (BRMIX).", "definitions": "A positive shift is to a higher binding energy. It's that between two peaks of one sample, with one Fermi level, in the limit of few defects. A defect that moves the Fermi level also moves all the peaks together, which isn't counted. A charged defect's own potential is counted, with no screening by free carriers or by a nearby defect of the other sign. The initial-state part is from the Kohn–Sham core level in the ground state, and the screening part is the rest, which is negative where the electrons screen the hole better than at the reference. The final state is the one that an SCF with a closed shell reached, and there are no satellites, widths or intensities. Few atoms lie beside a dilute defect, so a shift doesn't show that its peak could be seen. A small v is a vacancy.", "lab_check": "This method missed its lab check, whose mark was a mean miss of 25%. On 36 shifts of a host's atom with one or two known bonds changed, r²SCAN's mean miss was 0.63 eV, or 56% of the measured shifts' mean size (59% in HSE06 and 52% in PBEsol). Of the 34 that were measured at 0.3 eV or more, it gave 33 the right sign and 1 almost no shift, but it gave the smaller shift of Si–H in silicon the wrong sign. All are lines of O, C, Si, Ge or As, so no metal's line was checked, and none was measured at a lone defect in a bulk crystal. They are of the same bond at a surface, at an interface or in a film, where its strain, screening and charge differ. Our shift was too large in 13 of the 14 where our defect was charged (mostly O–H), and too small in 15 of the 22 where it was neutral. On 6 shifts between two forms of a guest, mostly in heavily doped or implanted samples, r²SCAN's mean miss was 2.55 eV (89%), with every sign right. Most of that miss is from two shifts in SiO₂ between forms of opposite charge, which it made about 2.5 times too large.", "known_error": "In our tests in r²SCAN, a cell about twice as large moved 35 shifts at 16 charged defects by a mean 0.02 eV (1.5% of their mean size) and at most 0.08, and 12 shifts at 6 neutral ones by a mean 0.04 eV (6%) and at most 0.15, at a deep defect in silicon. A cutoff of 600 eV with harder PAW files for the light elements moved 20 shifts by a mean 0.01 eV (0.7%). Like atoms' core levels in the perfect cells differ by up to 0.04 eV, and mostly by under 0.01, so a shift of under 0.1 eV means little. Searching 61 defects again, with three times the random moves, found a lower state at 7 of their 183 stable charges (4%).", "notes": ["With one k-point, atoms that should be alike beside a deep defect in silicon can differ in their places and shifts, and the most shifted of them is the one given. ", "In our tests on a few gas molecules, the frozen core of this PAW file for Si made Si 2p shifts about 10% larger than all-electron ΔSCF's in PySCF with bonds to F or Cl, and about 20% with bonds to O."], "lines": [{"line": "N 1s", "atom": "N1", "which": "the defect's own N", "neighbours_in_r²SCAN": "3 Si at 1.86 Å", "against": "the line of N_Si(-1) in the same crystal", "shift_eV": {"r²SCAN": 0.58, "HSE06": 0.6, "PBEsol": 0.49}, "agreement_between_methods": "The three methods agree on the sign. They span 0.11 eV, or 20% of their mean size.", "parts_in_r²SCAN_eV": {"initial_state": 0.56, "screening": 0.02}, "alignment_and_images_included_in_r²SCAN_eV": -0.03, "reference_sites_in_r²SCAN": [{"neighbours": "3 Si at 1.83 Å"}]}, {"line": "Zn 2p", "atom": "Zn2", "which": "the defect's own Zn", "neighbours_in_r²SCAN": "3 Si at 2.34 Å and 1 N at 2.90 Å", "against": "the line of Zn_Si(-2) in the same crystal", "shift_eV": {"r²SCAN": 0.9, "HSE06": 0.94, "PBEsol": 0.76}, "agreement_between_methods": "The three methods agree on the sign. They span 0.18 eV, or 21% of their mean size.", "parts_in_r²SCAN_eV": {"initial_state": 0.39, "screening": 0.51}, "alignment_and_images_included_in_r²SCAN_eV": 0.19, "reference_sites_in_r²SCAN": [{"neighbours": "4 Si at 2.34 Å"}]}, {"line": "Si 2p", "atom": "Si7", "which": "the Si whose bonds the defect changes most, or one of several such, which is on or near a site of its own, 2.3 Å from the nearest part of the defect", "neighbours_in_r²SCAN": "3 Si at 2.32 to 2.36 Å and 1 Zn at 2.34 Å", "against": "the line of Si in the perfect crystal", "shift_eV": {"r²SCAN": -0.96, "HSE06": -0.99, "PBEsol": -0.87}, "agreement_between_methods": "The three methods agree on the sign. They span 0.12 eV, or 13% of their mean size.", "parts_in_r²SCAN_eV": {"initial_state": -0.94, "screening": -0.02}, "alignment_and_images_included_in_r²SCAN_eV": -0.26, "reference_sites_in_r²SCAN": [{"neighbours": "4 Si at 2.36 Å"}]}], "structure_in_r²SCAN": {"shape": "One N lies 0.44 Å from a 4-fold site of Si, with 3 Si at 1.86 Å. One Zn lies on a 4-fold site of Si, with 3 Si at 2.34 Å and 1 N at 2.90 Å. Those two atoms are 2.90 Å apart.", "largest_force_eV_per_Å": 0.02, "triplet_above_the_closed_shell_at_this_structure_and_k_point_eV": 0.97, "nearest_and_most_shifted_atoms": {"columns": "atom, x, y and z (Å from the defect's middle), and initial-state shift (eV; N 1s, Si 2p and Zn 2p) from its own site in the perfect crystal, or for one of the defect's own atoms from its reference", "rows": ["N1 -0.836 0.838 0.836 +0.56", "Zn2 0.836 -0.838 -0.836 +0.39", "Si3 0.475 1.772 1.772 +0.76", "Si4 -1.772 1.773 -0.474 +0.76", "Si5 -1.772 -0.475 1.771 +0.74", "Si6 2.137 -2.131 0.617 -0.94", "Si7 -0.617 -2.131 -2.136 -0.94", "Si8 2.134 0.618 -2.134 -0.92", "Si9 -3.272 0.607 3.272 -0.23", "Si10 -0.607 3.273 3.272 -0.22", "Si11 -3.273 3.274 0.606 -0.22", "Si12 -3.195 -2.027 0.557 -0.11", "Si13 -0.557 -2.027 3.195 -0.11", "Si14 -3.196 0.560 -2.030 -0.10", "Si15 2.030 0.560 3.196 -0.10", "Si16 -0.561 3.198 -2.031 -0.11", "Si17 3.498 1.952 -0.805 -0.41", "Si18 0.804 1.952 -3.497 -0.41"]}, "references": {"N_Si(-1)": "One N lies 0.76 Å from a 4-fold site of Si, with 3 Si at 1.83 Å.", "Zn_Si(-2)": "One Zn lies on a 4-fold site of Si, with 4 Si at 2.34 Å."}, "primitive_cell_Å": ["0.0000 2.7221 -2.7221", "-2.7221 -2.7221 0.0000", "0.0000 2.7221 2.7221"], "supercell_matrix": [[-3, -6, -3], [-3, 0, 3], [-3, 0, -3]], "nearest_image_Å": 16.3}, "run_times": ["r²SCAN relaxation in VASP, with core levels and a triplet's single point, 3 runs (216 atoms): 1,390 to 1,861 s each on 16 vCPUs (AMD EPYC, Intel Xeon).", "r²SCAN relaxation of the perfect cell in VASP, with core levels (216 atoms): 643 s on 16 vCPUs (AMD EPYC).", "r²SCAN single point in VASP, and its Bader charges in critic2 (216 atoms): 1,472 s on 16 vCPUs (AMD EPYC).", "r²SCAN single points without a core hole and with each, in VASP, from a semilocal warm-up, 4 runs (216 atoms): 660 to 4,741 s each on 16 vCPUs (AMD EPYC, Intel Xeon).", "HSE06 single point without a core hole, in VASP, from a semilocal warm-up, 4 runs (216 atoms): 1,165 to 2,055 s each on 16 vCPUs (AMD EPYC, Intel Xeon).", "HSE06 single point with a core hole, in VASP, from a semilocal warm-up, 6 runs (216 atoms): 1,392 to 2,383 s each on 16 vCPUs (AMD EPYC).", "PBEsol single points without a core hole and with each, in VASP, from a semilocal warm-up, 4 runs (216 atoms): 422 to 1,140 s each on 16 vCPUs (AMD EPYC).", "PBEsol single point without a core hole, in VASP, from a semilocal warm-up (216 atoms): 143 s on 16 vCPUs (Intel Xeon)."]}